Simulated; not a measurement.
{"formula": "Sc3MnPd12", "space_group": "P4/mmm", "property": "orbital make-up of the electronic states", "method": {"name": "r²SCAN, with Löwdin's projections of the states", "program": "our DFT code", "known_error": "In our tests on 61 crystals, our DFT code and VASP agreed within 0.05 eV on a centre and 1 point on a share nine times in ten, but another choice of orbitals often changes a share by 10 to 60% of itself, and typically moves a centre by 0.1 eV, or by 0.3 for an early metal's d and 0.7 for a metal's p."}, "notes": ["Our DFT code projects the states on free atoms' orbitals, made orthogonal by Löwdin's method, and our own script averages over energy, so counts and shares are approximate.", "A shell's centre is the mean energy of the middle 80% of its filled states, over all its element's atoms, and its marks are the means around their 10% and 90% points. Its count includes its share of the bonds, so a formally empty shell has one too.", "Energies are from the Fermi level, and states are counted down to −12 eV, or −17 for Sc 3d. A shell may have gaps between its marks, so its centre is a mean and needn't be a level. Weight in a distant band can pull a mark far out, and the centre too.", "Densities of states are of both spins, and are converged to about 5%, except beside narrow peaks and in dips. Those at the Fermi level are averaged over about 0.1 eV, so beside a steep edge they take in its tail.", "The rest of the states lies in shells that aren't named, such as most elements' outer s, or in no orbital, as between the atoms. Most metals' empty p shells aren't projected on, so their neighbours' counts and shares take in part of that weight.", "The d shell of Sc is wide enough to take in part of the neighbours' states, so its weight in the filled states and at the Fermi level can be too high.", "The remaining notes are on the crystal's structure and ground state.", "r²SCAN can give a metal moments that are too large, or that the real one lacks, and can choose the wrong order."], "caution": "The crystal's structure or ground state is in some doubt; see the notes after the results.", "structure": {"cell": {"a": 3.958, "c": 15.817}, "sites": [["Sc", "1a", 0, 0, 0], ["Sc", "2g", 0, 0, 0.2525], ["Mn", "1b", 0, 0, 0.5], ["Pd", "1c", 0.5, 0.5, 0], ["Pd", "1d", 0.5, 0.5, 0.5], ["Pd", "2h", 0.5, 0.5, 0.252], ["Pd", "4i", 0, 0.5, 0.1261], ["Pd", "4i", 0, 0.5, 0.3781]], "relaxed_in": "r²SCAN", "starting_structure": "a calculated one from the Alexandria database"}, "values": {"filled_shells": {"Sc 3d": {"electrons_per_atom": 1.7, "centre_eV": -2.63, "lower_mark_eV": -4.6, "upper_mark_eV": -0.5}, "Mn 3d": {"electrons_per_atom": 5.4, "centre_eV": -2.99, "lower_mark_eV": -4.6, "upper_mark_eV": -1.2}, "Pd 4d": {"electrons_per_atom": 9.4, "centre_eV": -2.73, "lower_mark_eV": -4.5, "upper_mark_eV": -0.9}}, "states_at_the_fermi_level_per_eV_per_atom": 0.71, "mean_states_per_eV_per_atom_in_ranges_from_the_fermi_level": {"−1.5 to 0 eV": 1.13, "−0.3 to 0 eV": 0.91, "0 to 0.3 eV": 0.46, "0 to 1.5 eV": 0.2}, "shares_at_the_fermi_level_percent": {"Pd 4d": 64, "Sc 3d": 12, "Mn 3d": 3, "the rest": 22}, "states_at_the_fermi_level_per_eV_per_atom_of_its_element": {"Sc 3d": 0.44, "Mn 3d": 0.3, "Pd 4d": 0.6}}, "ground_state": {"method": "r²SCAN", "program": "our DFT code", "energy_above_hull_meV_per_atom": 6, "magnetic_order": "ferromagnetic", "kind_of_order_is_decided_in_this_method": false}, "notes_on_the_results": {"notes": ["Within 1.5 eV of the Fermi level the density of states, per eV and atom and averaged over about 0.1 eV, is highest (1.93) at the lower end of that range. Within 1.5 eV of the Fermi level it is lowest (0.086) at +1.25 eV.", "The remaining notes are on the crystal's structure and ground state.", "The magnetic order is undecided, since the lowest states are too close to rank with confidence."]}, "run_times": {"this_property": ["Our DFT code, r²SCAN single point with density of states (16 atoms, 243 k-points, 1,445-point k-mesh for the density of states, spin-polarised): 46 s on 16 vCPUs (AMD EPYC)."]}}